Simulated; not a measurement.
{"formula": "Sr2Mg3Ga", "space_group": "R-3m", "property": "relaxed structure and formation energy", "method": {"name": "r²SCAN", "program": "dft", "known_error": "On alloys and other crystals with few anions or none in our tests, it missed measured formation enthalpies by 0.05 eV per atom and volumes by 1.5% on average. Its competing phases and elements may have used any of our builds. Put on one zero, their energies agreed within 0.13 meV per atom in nine of ten, but about one magnetic run in fifty ended in another state."}, "notes": ["A learned potential took the relaxation's first steps, and DFT finished it. No distortion of lower symmetry was looked for, except any that an order of spins or orbitals brings, so the crystal may be unstable against one.", "The hull is built from a list of measured and predicted phases of these elements, in the same method. Most of those were relaxed by a learned potential and then loosely by DFT, which in a few left the potential's cell as it was.", "The states at the Fermi level are averaged over about 0.1 eV.", "The formation energy is relative to fcc Sr (ferromagnetic in r²SCAN, unlike the real metal; the moments lower that metal by about 8 meV per Sr atom), hcp Mg and α-Ga.", "Our list of phases has no other structure of this formula, so none was compared."], "structure": {"cell": {"a": 6.204, "c": 15.438}, "sites": [["Sr", "6c", 0, 0, 0.3723], ["Mg", "9d", 0.5, 0, 0.5], ["Ga", "3a", 0, 0, 0]], "relaxed_in": "r²SCAN", "before_relaxation": {"source": "a calculated one from the Alexandria database", "space_group": "R-3m", "cell": {"a": 6.215, "c": 15.51}, "sites": [["Sr", "6c", 0, 0, 0.3723], ["Mg", "9d", 0.5, 0, 0.5], ["Ga", "3a", 0, 0, 0]]}}, "values": {"formation_energy_eV_per_atom": -0.186, "energy_above_hull_meV_per_atom": 60, "cohesive_energy_eV_per_atom": 2.11, "band_gap_eV": 0.0, "states_at_fermi_level_per_eV_per_atom": 0.64, "unenhanced_sommerfeld_coefficient_mJ_per_K2_per_mol_of_atoms": 1.52, "density_g_per_cm3": 3.08, "volume_Å3_per_atom": 28.59, "magnetic_order": "none", "dimensions_of_bonding": 3, "is_polar": false, "nearest_neighbours_Å": {"Mg–Mg": 3.1, "Mg–Ga": 3.13, "Sr–Ga": 3.63}, "neighbours": {"Sr": "3 Ga at 3.63 Å, 9 Mg (3 at 3.64 and 6 at 3.68 Å) and 4 Sr (3 at 3.78 and 1 at 3.94 Å)", "Mg": "4 Mg at 3.10 Å, 2 Ga at 3.13 Å and 6 Sr (2 at 3.64 and 4 at 3.68 Å) [icosahedron]", "Ga": "6 Mg at 3.13 Å and 6 Sr at 3.63 Å [icosahedron]"}, "lowest_mixture_of_other_formulas": [{"formula": "SrMg2", "space_group": "P6_3/mmc", "share_of_atoms": 0.5, "formation_energy_eV_per_atom": -0.111, "structure_is_from": "the Materials Project"}, {"formula": "SrMgGa", "space_group": "P4/nmm", "share_of_atoms": 0.5, "formation_energy_eV_per_atom": -0.382, "structure_is_from": "Alexandria"}], "energy_above_that_mixture_meV_per_atom": 60}, "notes_on_the_results": {"notes": ["No lower state came from starting with parallel or opposed spins."]}, "run_times": {"relaxation_and_ground_state": ["The learned potential PET-MAD, first guess at the structure, which DFT may not use (6 atoms): 10 s on 4 vCPUs (AMD EPYC).", "r²SCAN single point, 7 runs: from 6 s (6 atoms, 6×6×6 k-mesh, light settings) to 13 s (12 atoms, 108 k-points, spin-polarised, light settings) on 4 vCPUs (AMD EPYC), summing to 68 s.", "r²SCAN single point, 2 runs (12 atoms, 108 k-points, spin-polarised, light settings): 5 to 7 s each on 16 vCPUs (AMD EPYC).", "r²SCAN relaxation (6 atoms, 6×6×6 k-mesh, 5 steps): 12 s on 4 vCPUs (AMD EPYC).", "r²SCAN relaxation (6 atoms, 8×8×8 k-mesh, 5 steps): 8 s on 16 vCPUs (AMD EPYC).", "r²SCAN single point with band energies (6 atoms, 320 k-points, bands at 162 k-points): 15 s on 4 vCPUs (AMD EPYC).", "Together these used 12 vCPU-minutes."]}}